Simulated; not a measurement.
{"formula": "LiSmSn2", "space_group": "Cmcm", "property": "optical response and colour of a metal", "method": {"name": "r²SCAN", "program": "our DFT code", "known_error": "In our tests on 21 metals, its reflectance near 633 nm missed the measured one by 4 percentage points in the median, but by 19 to 28 in copper, TiN and AuAl₂, and in an earlier test by 38 in VN."}, "notes": ["The spectrum is that of independent particles, without local fields or spin–orbit coupling. The free electrons' damping isn't calculated, but taken as 0.1 eV. The transitions between bands are smeared by 0.1 eV, and their lifetimes, which would smooth peaks and dips, are left out.", "A reflectance is a flat surface's at normal incidence, and the colour is that of its mirror reflection in daylight. They and ε are means over polarisations. The film is free-standing and has that mean ε, and the sunlight is AM1.5G. The sphere is far smaller than the wavelength, and a value for a range is a mean over photon energy. The dip is the lowest clear local minimum from 390 to 750 nm, and its place is only rough.", "The 4f electrons of Sm are held in the core, so every transition from or to them is missing.", "The lowest plasmon is taken as the first energy at which ε₁ rises through zero with an ε₂ under 2, or under 5 if that zero is sharp. The strongest peak of energy loss can lie far higher. Over 8 eV ε₁ often grazes zero, so the plasmon can be many eV wide, and another zero could have counted. Its energy hasn't been tested against measurement.", "The remaining notes are on the crystal's structure and ground state.", "A real form can lie above another if it is made at high pressure or temperature. DFT can also misrank two forms, as r²SCAN puts rutile above anatase, and hcp Co above bcc.", "Sm is calculated as trivalent, with its 4f electrons held in the core, so their moment and levels are left out. Its PAW file is pslibrary's, regenerated with an added f projector that was set by agreement with VASP.", "The ground state's values with spin–orbit coupling are our DFT code's without it, plus the changes that VASP finds in r²SCAN, since our DFT code can't add it with our PAW files that hold 4f electrons in the core."], "caution": "The crystal's structure or ground state is in some doubt; see the notes after the results.", "structure": {"cell": {"a": 4.482, "b": 18.989, "c": 4.469}, "sites": [["Li", "4c", 0, 0.1752, 0.25], ["Sm", "4c", 0, 0.3916, 0.25], ["Sn", "4c", 0, 0.0444, 0.25], ["Sn", "4c", 0, 0.7502, 0.25]], "relaxed_in": "r²SCAN", "starting_structure": "a calculated one from the Materials Project"}, "values": {"unscreened_plasma_energy_of_free_electrons_eV": 3.38, "least_unscreened_plasma_energy_over_polarisations_eV": 1.95, "polarisation_of_plasmon_and_onset": "along a", "lowest_plasmon_eV": 13.45, "interband_onset_eV": null, "reflectance_percent": {"450 nm": 49, "550 nm": 51, "633 nm": 54, "650 nm": 54}, "permittivity_at_633_nm": {"ε1": 1.2, "ε2": 20}, "dip_in_reflectance": {"wavelength_nm": 460, "reflectance_percent": 49}, "interband_ε2": {"0.5 eV": 52, "0.75 eV": 35, "1 eV": 30, "1.25 eV": 29, "1.5 eV": 24, "2 eV": 19, "3 eV": 17, "5 eV": 8.1}, "colour_CIELAB": {"L*": 77, "a*": 2, "b*": 2, "C*": 3}, "sunlight_absorbed_by_an_opaque_piece_percent": 44, "daylight_through_a_10_nm_film_percent": 26, "width_of_hyperbolic_range_eV": 0.0, "absorption_of_a_small_sphere_in_water_um2_per_um3": {"400 to 700 nm": 14, "700 to 1350 nm": 4.8}, "mean_interband_ε2_from_800_to_2500_nm": 32}, "ground_state": {"method": "r²SCAN", "program": "our DFT code", "energy_above_hull_meV_per_atom": 53, "magnetic_order_without_4f_moments": "none"}, "notes_on_the_results": {"notes": ["The free electrons' plasma energy is 3.38 eV (3.9 along a, 1.9 along b and 3.9 along c). The plasmon is given for light polarised along a, where the crystal conducts best. That polarisation's ε₁ first rises through zero at 2.57 eV, but with an ε₂ of 13 that is too damped to count as a plasmon. The lowest zero that is sharp, or has little loss, is the plasmon at 13.45 eV.", "For light polarised along a, the ε₂ of the transitions between bands is already over 1 at 0.3 eV, the lowest energy that is looked at, so no onset is given. A clear window, in which it stays under 1 just above the plasmon, is looked for only where the plasmon lies under 5 eV.", "At 633 nm, by axis, ε is −2.5 + 20i along a, 8.5 + 19i along b and −2.4 + 21i along c. Depending on the polarisation, it reflects 56% along a, 48% along b and 56% along c, a contrast of 8 points.", "The absorption of a small sphere of it in water has no strong, clear peak between 0.5 and 5 eV, but rises to 63 μm² per μm³ by 5 eV. The sphere's plasmon needs ε₁ near −3.5 and a small ε₂.", "From 0.33 eV to 2.57 eV, ε₁ is negative for one polarisation and positive for another, and that is the widest of several such stretches. But to count as hyperbolic it has to be larger in size than ε₂ in both, and no such range is 0.05 eV wide. Within that stretch it comes nearest at 0.58 eV, where ε is −30 + 61i along a, 11 + 22i along b and −32 + 68i along c.", "The remaining notes are on the crystal's structure and ground state.", "Another structure of this formula, one built by analogy with a form of LiSmGe₂, in space group Pnma, lies 26 meV per atom below the crystal."]}, "run_times": {"this_property": ["Our DFT code, r²SCAN single point with independent-particle optics (8 atoms, 320 k-points, 64 empty bands): 23 min on 4 vCPUs (AMD EPYC)."]}}